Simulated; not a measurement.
{"material": "amorphous Mg₃₉Al₃₅Si₂₆ oxide", "nominal_atomic_percent": {"Al": 14.37, "Mg": 16.02, "O": 58.93, "Si": 10.68}, "how_its_cells_were_made": "The learned potential PET-MAD-S 1.6 cooled 6 melts of about 98 atoms (starting temperature 3500 to 4200 K) at 77 to 92 K/ps, with its pressure corrected to DFT's, to 45% of their starting temperature, and then to 300 K in a few ps. VASP, in r²SCAN+rVV10 without spin, then relaxed each glass's atoms and volume at 0 K. Springs kept the hot anions from pairing. So fast a quench leaves more disorder than a real glass has, and the composition may really crystallise or unmix.", "cell": "Number 5 of 6. One cell's values scatter about the glass's.", "atoms_in_the_cell": {"Al": 14, "Mg": 16, "O": 59, "Si": 11}, "structure": {"method": "A learned potential's quench, last relaxed in r²SCAN+rVV10 by our DFT code.", "cubic_cell_side_angstrom": 10.318, "positions_angstrom": {"Al": [[8.82, 8.06, 0.57], [7.45, 5.21, 7.0], [7.96, 1.85, 4.26], [1.71, 0.5, 7.83], [9.73, 5.99, 8.98], [9.17, 9.25, 3.85], [6.44, 4.88, 4.23], [5.23, 2.83, 5.81], [0.89, 8.21, 9.42], [10.3, 1.34, 5.7], [2.68, 2.1, 5.76], [3.61, 9.29, 5.64], [9.31, 3.34, 9.28], [6.83, 8.32, 6.88]], "Mg": [[0.35, 5.03, 1.03], [4.29, 1.62, 10.17], [0.08, 8.57, 6.75], [8.86, 0.65, 1.25], [5.01, 0.21, 7.49], [4.61, 4.71, 8.42], [2.08, 3.7, 8.07], [5.72, 5.37, 1.39], [9.0, 6.85, 5.05], [8.86, 0.17, 8.57], [1.07, 8.91, 1.78], [2.52, 7.13, 7.57], [2.67, 0.98, 3.21], [0.26, 4.13, 4.5], [3.94, 7.41, 3.12], [5.27, 2.53, 3.03]], "O": [[6.3, 3.92, 7.32], [8.49, 7.99, 6.55], [8.21, 7.07, 9.37], [2.16, 8.09, 0.36], [2.99, 5.33, 6.93], [2.21, 1.23, 9.5], [2.3, 8.1, 5.8], [9.33, 2.76, 5.18], [0.49, 6.04, 4.92], [3.18, 0.36, 6.66], [9.43, 9.19, 2.09], [4.1, 1.97, 4.56], [3.96, 9.61, 3.93], [10.04, 1.77, 10.28], [7.46, 9.96, 0.32], [5.85, 6.46, 3.44], [1.82, 9.08, 8.21], [8.29, 2.16, 8.37], [8.66, 4.02, 0.47], [7.59, 7.13, 1.54], [8.4, 2.18, 2.47], [7.69, 5.46, 5.31], [7.03, 4.4, 2.52], [2.18, 3.76, 4.95], [0.1, 8.39, 4.7], [0.48, 4.39, 9.31], [10.25, 0.18, 7.14], [7.02, 9.61, 8.15], [6.43, 6.63, 7.59], [2.29, 5.43, 0.96], [1.41, 0.5, 1.67], [6.47, 0.73, 3.59], [6.6, 3.05, 4.58], [8.96, 0.42, 4.67], [1.84, 2.93, 1.26], [1.96, 7.88, 3.07], [3.43, 3.63, 9.66], [5.73, 8.81, 2.41], [4.87, 10.26, 9.43], [3.49, 6.44, 9.12], [4.36, 3.85, 1.8], [6.19, 1.56, 6.8], [1.47, 1.15, 4.71], [5.9, 2.39, 9.42], [1.31, 2.18, 7.05], [10.21, 6.82, 0.32], [4.82, 4.58, 5.08], [8.72, 4.82, 8.1], [4.44, 0.93, 1.98], [4.33, 6.79, 1.35], [3.84, 2.93, 6.96], [6.04, 5.33, 9.79], [2.98, 6.22, 4.4], [9.84, 9.24, 9.85], [7.81, 8.12, 3.98], [5.85, 7.97, 9.8], [9.77, 4.48, 2.71], [0.52, 7.02, 8.08], [5.2, 8.86, 6.33]], "Si": [[6.8, 7.64, 2.83], [3.13, 6.79, 0.32], [1.51, 7.28, 4.51], [5.23, 10.23, 3.02], [3.23, 4.94, 5.37], [6.7, 2.47, 8.07], [3.05, 3.98, 0.86], [1.27, 1.56, 0.47], [8.46, 3.77, 2.05], [6.27, 9.52, 9.64], [6.64, 6.69, 9.26]]}}, "density": {"method": "The volume that VASP's r²SCAN+rVV10 gave after the learned potential's quench.", "known_error": "It was 4% from the measured density (root mean square) in 45 oxide glasses and dense films.", "g_per_cm3": 3.05}, "thermal_conductivity": {"method": "Calculated by the harmonic theory of Allen and Feldman, in r²SCAN+rVV10 without spin, by our plane-wave PAW DFT code. That relaxed the cell's atoms again at its volume, to 0.003 eV/Å, and found its force constants by perturbation theory, at 500 eV and Γ. They were interpolated to 4×4×4 wavevectors, with the long-ranged forces of the Born charges. A mode's diffusivity sums its couplings to the others by the heat flux, and we gave that sum's delta function a Gaussian's standard deviation of 1.4 meV, which is four spacings of the lower half of the modes. The modes have Bose–Einstein statistics, and the structure is frozen at every temperature. Anharmonicity, the long free paths of sound waves, any electrons' heat and a film's interfaces are left out.", "known_error": "It usually reads low, and it failed its check on films. For about 55 bulk oxide glasses at room temperature, it gave a median 0.8 of the measured value, and 0.65 to 1.1 for eight in ten. About a quarter of those were measured as diffusivities, which we multiplied by our own heat capacities. For 19 oxide and nitride films the median was 0.8 too, but that range was 0.5 to 1.6, and it predicted the changes between one laboratory's films no better than assuming none. In–Zn and In–Ga–Zn oxides read 0.45 to 0.75, and no oxide of Hf or Zr could be checked. Other temperatures are nearly unchecked, and the cold values can be much lower still, as Si₃N₄'s was at 100 K.", "at_300_k_w_per_m_k": 1.32, "along_x_y_and_z_at_300_k_w_per_m_k": [1.42, 1.38, 1.16], "by_temperature_w_per_m_k": {"100 K": 0.54, "150 K": 0.835, "200 K": 1.05, "250 K": 1.21, "300 K": 1.32, "400 K": 1.46, "500 K": 1.54, "600 K": 1.59}}, "dielectric_response": {"method": "Perturbation theory in r²SCAN+rVV10 by our DFT code, on a shifted 2×2×2 mesh, with the ions' part from the harmonic modes at Γ. One soft mode can dominate that part in a cell.", "known_error": "These weren't themselves checked against measurements. In 356 oxide cells both constants were a median 2% above those of a method in VASP, whose static constant erred by about 25% against measured oxides. That one was 1.6 to 1.8 times too high for five of nine films with much La or Zr, and only 0.4 to 0.6 of the four highest measured constants, those of Nb₂O₅, SrTa₂O₆, LaLuO₃ and a bismuth borate.", "electronic_dielectric_constant": 2.73, "static_dielectric_constant": 9.37, "mean_born_charges_e": {"Al": 2.75, "Mg": 2.05, "O": -1.78, "Si": 3.08}}, "run_times": ["r²SCAN+rVV10 relaxation, perturbation theory with a field and Allen–Feldman sums in our DFT code (100 atoms): 448 s on 16 vCPUs (AMD EPYC)."]}